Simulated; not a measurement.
{"property": "formation energy and charge levels of a defect in a 2D semiconductor or insulator", "host": "monolayer PtSe₂ (1T)", "formula": "PtSe2", "defect": "Pd on a site of Se", "symbol": "Pd_Se", "series": ["Atoms on a site of Se, in monolayer PtSe₂, with what is put in changing", "Monolayers with Pd on the site of an anion, with the host changing"], "method": "Plane-wave PAW DFT in our DFT code, on a free-standing monolayer that repeats only in its plane, with no symmetry and no vibrations. r²SCAN+rVV10 made 56 rough relaxations in a cell of 36 sites at one k-point, from different sites, remade bonds, random moves and net spins, and from the lowest neutral shapes among 120 relaxations in a learned potential. The search had no starts from the learned potential PET-MAD. In 3,051 other cases its starts gave a neutral form over 0.1 eV (4% of a typical gap) below the other first starts' in 1.0%, and such a form of another defect in 2.4%. That test covered only neutral states. r²SCAN+rVV10 relaxed the lowest few at each charge in the main cell of 75 sites at Γ, and HSE06, which has no dispersion here, relaxed the lowest few of those, and each charge's shape at the next. r²SCAN+rVV10 also tried HSE06's lowest. rev-vdW-DF2 relaxed only r²SCAN+rVV10's lowest, or failing that HSE06's. Each of these three functionals has its own lattice, which is held. Forces were brought under 0.025 eV/Å. The charges from −2 to +2 were tried. The screened hybrid is a single point on HSE06's structure. It is r²SCAN with a share of exact exchange that follows the sheet's calculated screening, from 6% at short range to 100% at long range. Spin–orbit coupling is only in the values that name it, which are single points with any moment along the normal. Each listed charge's lowest state in the main cell was tested by our DFT code's search for lower electronic states. A charged cell is corrected to a lone defect by our own form of the dielectric-slab correction (after Komsa and others, Phys. Rev. X 4, 031044), with r²SCAN+rVV10's static polarisabilities and the far atoms' potentials.", "lab_check_and_known_error": "This kind missed its lab check for levels, sites and ionisation energies, and passed it for the type of doping. The levels were measured by tunnelling in Mo and W dichalcogenides on substrates, while these sheets are free, and are themselves uncertain by 0.1 to 0.35 eV. With spin–orbit shifts added, HSE06's one-electron levels missed 21 measured depths by 0.30 eV on average (14% of the gap, against a mark of 10%), mostly by being shallower, and ordered 87% of clearly different pairs rightly. Its charge transition levels missed 12 by 0.29 eV (15%), the screened hybrid's by 0.27 (14%), and both ordered only 55% rightly. HSE06 had the measured type of doping in 24 of 26 cases, and the site, shape or spin in 10 of 14, some of them measured on thicker crystals, and two hosts' ionisation energies missed by 3% on average. Before doubtful measurements were set aside those were 25 of 29, 10 of 15 and, for three hosts, 6%. No formation energy was checked against a measurement. In r²SCAN+rVV10, and mostly in Mo and W dichalcogenides, a cell about twice as large moved formation energies and levels by 0.02 eV on average (under 1% of the mean energy or gap), though a shallow carrier's can move by 0.2. In that functional VASP repeated 49 formation energies to 0.02 eV on average (0.7% of their mean size), and 99 levels to under 0.01 eV (0.3% of the gap). In 59 cases from across this kind, a search with three times the starts found an HSE06 state that was over 0.1 eV lower (4% of a typical gap) at 10 of 195 charges, by up to 0.85 eV, though at none in a Mo or W dichalcogenide.", "definitions": "A defect counts as named while its guests stay near their sites and no other atom leaves its own by most of a bond. Other defects of the same atoms, such as swaps, weren't searched in full. Charge transition levels are thermodynamic, between the lowest shapes and spins found at each charge, and include the weakly screened energy of charging a sheet in vacuum. Of the band gaps, only the screened hybrid's and G₀W₀'s have that energy too, so a level just beyond another method's edge (a negative depth) can be inside a free sheet's gap. The screened hybrid's depths can be a few tenths of an eV too large, as its gap is mostly wider than G₀W₀'s and lacks spin–orbit coupling. A substrate or a dielectric would narrow the gap, and make donors and acceptors shallower. A carrier spreads over the cell if its mean weight on the outer half of the atoms is over 60% of that on all. A charge that is only such a carrier isn't counted, and a method that doesn't hold a charge has no value for its levels. A defect that is positive at mid-gap acts as a donor, and one that is negative as an acceptor, while a neutral one may still be a deep trap. There two charges are given where a level lies within 0.1 eV, and a neutral defect's spread carrier counts as given up. The screening length is 2π times the in-plane polarisability. One-electron levels are Kohn–Sham eigenvalues above that method's valence band, aligned by the far atoms with no charge correction. They're among the ten bands on either side of the last filled one, less those that spread over the cell. Without spin or spin–orbit coupling each holds two electrons. HSE06's solid reservoirs have r²SCAN+rVV10's cells, which are scaled to its own minimum unless they hold layers, chains or molecules. In a limit that is rich in one of the host's elements, the monolayer sets the other's, and no further compound is considered. A method in which the monolayer is unstable against its elements has no such limits. Heights count from the bent sheet, and nearest atoms are in Å from the defect's middle, with z along the normal. Moments are Hirshfeld's. A small v is a vacancy.", "notes": ["HSE06 suits metals poorly, so its formation energies that rest on metallic Pt are less sure, though the levels don't rest on that. In HSE06, r²SCAN+rVV10 and rev-vdW-DF2 that metal has a cohesion of about 4.9, 6.1 and 5.9 eV an atom.", "HSE06 suits metals poorly, so its formation energies that rest on metallic Pd are less sure, though the levels don't rest on that. In HSE06, r²SCAN+rVV10 and rev-vdW-DF2 that metal has a cohesion of about 3.0, 4.4 and 4.0 eV an atom.", "At the charge +2, r²SCAN+rVV10 didn't hold a further hole at the defect.", "In HSE06 the level to the charge -2 lies well inside the conduction band, and isn't listed.", "In the screened hybrid the charge -1 is stable over less than 0.15 eV, which is within the method's error."], "host_values": {"lattice_constants_Å": {"HSE06": [3.692], "r²SCAN+rVV10": [3.684], "rev-vdW-DF2": [3.719]}, "bonds_in_HSE06_Å": {"Pt–Se": [2.5]}, "band_gap_eV": {"HSE06": 1.98, "screened hybrid": 2.47, "r²SCAN+rVV10": 1.57, "rev-vdW-DF2": 1.3, "r²SCAN+rVV10 with spin–orbit coupling": 1.4, "G₀W₀ from r²SCAN, on HSE06's structure": 2.35}, "valence_band_from_the_vacuum_eV": {"HSE06": -6.13, "screened hybrid": -6.44, "r²SCAN+rVV10": -5.95, "rev-vdW-DF2": -5.86, "r²SCAN+rVV10 with spin–orbit coupling": -5.75}, "static_screening_length_in_r²SCAN+rVV10_Å": 45.9, "formation_energy_eV_per_formula_unit": {"HSE06": -1.55, "r²SCAN+rVV10": -1.06, "rev-vdW-DF2": -0.88}}, "formation_energy_when_neutral_eV": {"caution": "Some of these results are doubtful; see the notes after them.", "from fcc Pd and solid Se (P3_121)": {"HSE06": 1.25, "r²SCAN+rVV10": 1.58, "rev-vdW-DF2": 1.43}, "on the two limits": "They are lower bounds, since a guest's own compounds with the host's elements may form first, which can raise them by several eV.", "Pt-rich, with Pd from fcc Pd": {"HSE06": 0.48, "r²SCAN+rVV10": 1.04, "rev-vdW-DF2": 1.0}, "Se-rich, with Pd from fcc Pd": {"HSE06": 1.25, "r²SCAN+rVV10": 1.58, "rev-vdW-DF2": 1.43}, "notes_on_the_results": {"caution": ["The defect overlaps its images, so this value depends on the cell's size. In r²SCAN+rVV10 it moves by +0.20 eV from Γ to the zone's boundary."]}}, "charge_with_the_Fermi_level_at_mid_gap": {"HSE06": "0", "screened hybrid": "0", "r²SCAN+rVV10": "0", "rev-vdW-DF2": "0"}, "charges_stable_within_the_gap": {"HSE06": [0], "screened hybrid": [1, 0, -1]}, "charge_transition_levels": [{"transition": "(+1/0)", "from_the_vacuum_eV": {"HSE06": -6.24, "screened hybrid": -6.27, "r²SCAN+rVV10": -6.24, "rev-vdW-DF2": -6.18}, "above_the_valence_band_eV": {"HSE06": -0.11, "screened hybrid": 0.17, "r²SCAN+rVV10": -0.29, "rev-vdW-DF2": -0.32}, "below_the_conduction_band_eV": {"HSE06": 2.09, "screened hybrid": 2.3, "r²SCAN+rVV10": 1.86, "rev-vdW-DF2": 1.62}}, {"transition": "(0/-1)", "from_the_vacuum_eV": {"HSE06": -4.08, "screened hybrid": -4.09, "r²SCAN+rVV10": -4.08, "r²SCAN+rVV10 with spin–orbit coupling": -4.09}, "above_the_valence_band_eV": {"HSE06": 2.05, "screened hybrid": 2.35, "r²SCAN+rVV10": 1.87, "r²SCAN+rVV10 with spin–orbit coupling": 1.66}, "below_the_conduction_band_eV": {"HSE06": -0.08, "screened hybrid": 0.13, "r²SCAN+rVV10": -0.29, "r²SCAN+rVV10 with spin–orbit coupling": -0.27}}], "agreement_of_the_methods": "HSE06, r²SCAN+rVV10 and rev-vdW-DF2 agree on the sign of the formation energy from the elements, and span 0.33 eV, or 21% of the largest. HSE06, screened hybrid, r²SCAN+rVV10 and rev-vdW-DF2 agree on its charge at mid-gap. From the vacuum, the 4 functionals' (+1/0) levels span 0.09 eV, or 5% of HSE06's gap. From the vacuum, the 3 functionals' (0/-1) levels span 0.01 eV, or 1% of HSE06's gap.", "states": [{"charge": 1, "method": "HSE06", "net_spin_μB": 1, "structure": "One Pd lies 0.11 Å outwards from a site of Se, with 3 Pt at 2.58 Å.", "largest_moments_μB": ["Se 0.12", "Se 0.12", "Se 0.12"], "Bader_charges_e": ["Pd +0.12"], "one_electron_levels_in_the_gap_eV": {"HSE06": ["1.82 (×2): up, empty, 46% on Se, 36% on Pt, 17% on Pd", "0.34: down, empty, 74% on Se, 17% on Pt, 8% on Pd", "1.91 (×2): down, empty, 51% on Se, 37% on Pt, 12% on Pd"]}, "charge_correction_eV": 0.75, "nearest_atoms": ["Pd 0.00 0.00 1.36", "Pt 0.00 -2.14 -0.09", "Pt -1.85 1.07 -0.09", "Pt 1.85 1.07 -0.10", "Se -1.85 -1.07 -1.34", "Se 1.84 -1.07 -1.34", "Se 0.00 2.13 -1.34", "Se 3.64 0.00 1.26", "Se 1.82 -3.15 1.26", "Se 1.82 3.15 1.26", "Se -1.82 -3.15 1.26", "Se -3.64 0.00 1.26", "Se -1.82 3.15 1.26"]}, {"charge": 0, "method": "HSE06", "net_spin_μB": 0, "structure": "One Pd lies 0.12 Å outwards from a site of Se, with 3 Pt at 2.57 Å.", "Bader_charges_e": ["Pd +0.07"], "one_electron_levels_in_the_gap_eV": {"HSE06": ["0.11: filled, 75% on Se, 18% on Pt, 8% on Pd"], "r²SCAN+rVV10 with spin–orbit coupling": ["1.33 (×2): empty"]}, "nearest_atoms": ["Pd 0.00 0.00 1.37", "Pt 0.00 -2.12 -0.09", "Pt -1.83 1.06 -0.09", "Pt 1.83 1.06 -0.09", "Se 1.84 -1.06 -1.36", "Se 0.00 2.12 -1.36", "Se -1.84 -1.06 -1.36", "Se 1.82 -3.15 1.27", "Se -1.82 -3.15 1.27", "Se -3.64 0.00 1.27", "Se -1.81 3.15 1.27", "Se 3.64 0.00 1.26", "Se 1.82 3.15 1.27"]}, {"charge": -1, "method": "HSE06", "net_spin_μB": 1, "structure": "One Pd lies 0.15 Å outwards and 0.07 Å sideways from a site of Se, with 3 Pt at 2.57 (×2) and 2.65 Å.", "largest_moments_μB": ["Pt 0.24", "Pd 0.21", "Se 0.20"], "Bader_charges_e": ["Pd +0.07"], "one_electron_levels_in_the_gap_eV": {"HSE06": ["0.15: up, filled, 75% on Se, 18% on Pt, 7% on Pd", "1.40: up, filled, 50% on Se, 34% on Pt, 16% on Pd", "0.31: down, filled, 70% on Se, 20% on Pt, 10% on Pd"], "r²SCAN+rVV10 with spin–orbit coupling": ["0.00: filled", "0.05: filled", "1.25: filled"]}, "charge_correction_eV": 0.72, "nearest_atoms": ["Pd 0.00 0.00 1.40", "Pt 0.00 -2.19 -0.09", "Pt 1.84 1.02 -0.08", "Pt -1.84 1.02 -0.08", "Se 1.83 -1.11 -1.35", "Se -1.82 -1.11 -1.35", "Se 0.00 2.07 -1.34", "Se -1.82 3.10 1.27", "Se 1.82 3.10 1.27", "Se -3.63 -0.07 1.26", "Se 3.63 -0.07 1.26", "Se -1.81 -3.24 1.23", "Se 1.81 -3.24 1.23"]}], "run_times": ["r²SCAN+rVV10 single point in our DFT code (36 atoms): 16 s on 4 vCPUs (AMD EPYC).", "r²SCAN+rVV10 rough relaxations of the search, up to eight in turn, in our DFT code, 14 runs (36 atoms): 23 to 652 s each on 4 vCPUs (AMD EPYC, AMD EPYC 9755).", "relaxations with a learned potential, and not DFT (36 atoms): 6 s on one shared H100.", "r²SCAN+rVV10 single point in our DFT code, 5 runs (75 atoms): 33 to 184 s each on 16 vCPUs (AMD EPYC, AMD EPYC 9755).", "r²SCAN+rVV10 relaxation in our DFT code, 7 runs (75 atoms): 101 to 403 s each on 16 vCPUs (AMD EPYC 9755).", "HSE06 single point in our DFT code (75 atoms): 15 s on one H200.", "HSE06 relaxation in our DFT code, 11 runs (75 atoms): 13 to 26 s each on one H100.", "HSE06 search for a lower electronic state in our DFT code, 5 runs (75 atoms): 25 to 49 s each on one H100.", "r²SCAN+rVV10 search for a lower electronic state in our DFT code, 3 runs (75 atoms): 337 to 374 s each on 16 vCPUs (AMD EPYC 9755, Intel Xeon Platinum 8488C).", "screened hybrid single point in our DFT code (75 atoms): 23 s on one H200.", "screened hybrid single point with a search for a lower electronic state in our DFT code, 4 runs (75 atoms): 41 to 99 s each on one H100.", "rev-vdW-DF2 single point in our DFT code (75 atoms): 21 s on 16 vCPUs (AMD EPYC).", "rev-vdW-DF2 relaxation with a search for a lower electronic state in our DFT code, 4 runs (75 atoms): 85 to 235 s each on 16 vCPUs (AMD EPYC 9755).", "r²SCAN+rVV10 spin–orbit single point in our DFT code (75 atoms): 12 s on one H100.", "r²SCAN+rVV10 spin–orbit single point with a search for a lower electronic state in our DFT code, 3 runs (75 atoms): 19 to 51 s each on one H100."]}